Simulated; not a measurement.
{"material": "amorphous SiO₂/largely crystalline HfO₂ with an oxide layer of B, at 3.6×10¹⁴ cations/cm²", "family": "thinner and thicker dipole layers between amorphous silica and largely crystalline hafnia", "design": {"dopant": "B", "codopant": null, "share": 50, "cations": 4}, "added_cations_1e14_per_cm2": {"B": 3.63}, "method": "Learned potentials made this structure. NEP89 quenched the two films, and PET-MAD relaxed them, and then, with every mass set to 25 u, melted the middle of the stack at 5000 K, held it at 3200 K for 4.5 ps, cooled it to 1400 K in 9 ps and then to 100 K, and relaxed it. r²SCAN at 500 eV (PAW, Γ point, dipole correction) then relaxed it for up to 12 steps, towards 0.12 eV/Å. Atoms tagged 0 stayed where the potentials put them, and those tagged 2 moved as one body. The undoped stacks' and crystalline oxides' values were calculated beforehand in the DFT code, with the same PAW files. A threshold shift is the vacuum step of a blank, which is the same stack with a layer of HfO₂, less this stack's. The blank's layer has as many cations as this one. What HSE06 adds to the blank is taken from a blank with eight. No cell was tested for whether bonds still join the silica to the hafnia.", "check_against_measurements": "At this dose the method failed its check. With La, Al and Y, mean shifts from the blank were 0.165 V off, where predicting no shift gives 0.166, though the three came out in the measured order. From the stack with no layer, which wasn't the check's zero, they were 0.05 V off. The measured values were interpolated or scaled from other doses, and the other elements and quantities are unchecked at this one. No measured shift was compared for B.", "limits": "There is no silicon channel, gate metal or fixed charge, and the layer was put at the interface by hand. The potentials have no explicit long-range electrostatics. PET-MAD's energies favour large dipoles more than r²SCAN's do, so it probably exaggerates differences between layers. The slab's free faces can set its gap. The melt's height is fixed by an assumed volume for each oxide, which the added thickness mostly repeats.", "note": "This is one small glass. Its step scatters from glass to glass by 0.6 to 1.2 V, depending on the layer, so only the mean of many is a prediction. A state's shares are as the DFT code divides it among the atoms, and another division would give other shares.", "zero_of_the_shifts": "The blank only adds HfO₂ to HfO₂, which should shift nothing, yet its vacuum step lies 0.21 ± 0.05 V from that of the stack with no layer, for an unknown cause. So the zero of these shifts is unsure by about that much, and those from the blank were mostly more negative than the measured ones. This layer's mean shift is negative from the blank and positive from the stack with no layer, so the calculation doesn't show which way it moves a threshold.", "threshold_shift_of_all_cells_V": {"mean": -0.098, "standard_error": 0.08, "cells": 127, "mean_from_the_stack_with_no_layer": 0.111}, "r2SCAN": {"vacuum_step_hafnia_less_silica_eV": -1.087, "slab_gap_eV": 4.375, "highest_filled_state_shares": {"O": 0.95, "Si": 0.01, "Hf": 0.02, "B": 0.03}, "lowest_empty_state_shares": {"O": 0.39, "Si": 0.0, "Hf": 0.61, "B": 0.0}, "threshold_shift_V": -0.782, "largest_force_left_eV_per_angstrom": 0.112, "dopants": {"B": {"effective_coordination_number": 2.71, "oxygen_bond_angstrom": 1.342, "share_of_its_oxygens_on_Si": 0.3, "share_of_its_oxygens_on_Hf": 0.6}}, "Si_O_Si_bridges": 46, "oxygens_on_one_Si": 4, "O_O_bonds": 0}, "structure_from_the_learned_potentials": {"cell_angstrom": [10.5, 10.5, 28.0], "elements": "O O O O Si O O Si Si Si O O Si O O O O Si Si O O O O O Si Si O Si O O O O O Si Si Si O Si Si Si Si O O O O O O Si O O O O O O O O O O Si Si Si O O Si O O Si O O O Si O O O Hf O O Hf O O O Hf O O Hf O Hf Hf O O O O Hf Hf Hf O O O Hf Hf O O O O O O O Hf Hf Hf Hf O O Hf Hf O O O O Hf O O Hf Hf O Hf O Hf O O O Hf O O O O O O Hf O O O O O B O B O B O O O B O", "tags": "0100101111100111011011101001101010000000011100100110101000010000011011102121121212222122211211122112222222111111122211111211211212121212222212111111111111", "positions_angstrom": [[6.782, 2.084, 7.633], [0.542, 7.073, 17.008], [2.41, 1.189, 8.431], [6.141, 0.869, 5.394], [1.885, 4.95, 12.218], [6.708, 7.78, 6.662], [7.687, 9.386, 13.125], [0.001, 0.692, 11.576], [10.471, 5.131, 9.948], [6.106, 8.998, 13.124], [3.082, 3.885, 12.441], [4.824, 8.987, 5.514], [7.979, 6.825, 7.08], [5.175, 2.286, 12.118], [7.207, 6.402, 10.479], [1.445, 5.029, 10.65], [10.348, 5.186, 8.315], [2.508, 0.336, 9.805], [8.482, 7.276, 9.995], [9.706, 1.882, 8.036], [1.436, 0.777, 10.903], [5.89, 9.381, 18.199], [9.835, 6.518, 10.424], [5.014, 4.557, 7.83], [5.234, 0.904, 11.269], [10.426, 5.354, 6.7], [1.465, 5.712, 6.248], [9.912, 3.5, 12.327], [2.218, 9.299, 9.406], [2.702, 5.34, 8.526], [9.625, 3.946, 10.789], [10.083, 3.88, 6.143], [10.44, 1.991, 12.516], [9.359, 0.531, 8.87], [7.016, 2.098, 6.02], [4.957, 0.007, 6.122], [5.346, 5.989, 5.572], [6.513, 0.741, 8.49], [1.21, 9.049, 8.154], [5.143, 7.518, 6.182], [9.977, 2.309, 6.489], [8.545, 8.655, 10.815], [10.211, 9.868, 12.439], [0.516, 4.468, 12.985], [9.336, 6.486, 6.204], [7.905, 10.429, 8.509], [3.888, 0.556, 10.503], [2.366, 6.455, 7.399], [0.948, 1.643, 6.154], [5.445, 10.21, 12.292], [6.275, 1.083, 10.048], [7.331, 5.355, 7.269], [2.312, 6.341, 12.892], [8.602, 1.874, 5.68], [4.178, 3.635, 10.13], [1.222, 7.476, 7.944], [6.362, 3.542, 5.62], [3.753, 7.246, 7.045], [2.174, 0.802, 6.834], [5.776, 6.345, 11.25], [5.979, 4.816, 6.55], [10.334, 9.829, 8.429], [5.356, 10.391, 7.719], [4.13, 4.898, 9.147], [1.809, 9.721, 6.806], [4.678, 6.199, 10.028], [4.527, 3.703, 11.73], [3.577, 0.885, 6.014], [9.385, 0.88, 10.432], [5.547, 4.933, 12.061], [8.978, 8.816, 12.377], [8.545, 7.534, 8.4], [7.578, 5.603, 20.78], [2.533, 4.182, 18.333], [2.326, 6.722, 21.077], [0.236, 4.574, 17.418], [5.489, 1.507, 15.362], [9.328, 1.47, 21.078], [2.363, 9.469, 18.764], [7.576, 8.129, 20.588], [9.387, 6.107, 15.023], [4.076, 4.138, 22.177], [4.068, 2.881, 20.594], [5.826, 8.094, 22.54], [2.326, 1.473, 21.078], [7.412, 6.905, 16.964], [5.828, 6.72, 21.072], [4.075, 9.387, 22.174], [2.329, 5.288, 22.606], [9.298, 7.398, 13.053], [0.778, 7.394, 14.311], [0.573, 8.128, 20.59], [7.643, 8.38, 18.385], [2.308, 0.325, 17.286], [4.161, 2.981, 18.507], [5.829, 5.286, 22.6], [0.574, 2.879, 20.595], [3.604, 1.944, 16.723], [6.012, 10.244, 16.262], [5.827, 1.471, 21.076], [9.327, 2.843, 22.548], [2.324, 8.095, 22.546], [5.826, 0.035, 22.603], [2.327, 0.037, 22.604], [4.076, 0.356, 20.784], [7.576, 2.878, 20.592], [9.06, 1.455, 15.076], [9.265, 5.912, 16.97], [7.371, 2.8, 18.472], [0.746, 2.97, 18.453], [4.107, 8.282, 18.384], [5.696, 9.063, 14.673], [0.619, 9.752, 16.872], [0.576, 9.384, 22.175], [7.577, 9.383, 22.173], [9.327, 0.033, 22.605], [4.138, 6.58, 17.138], [9.324, 9.629, 18.714], [5.862, 6.98, 18.977], [9.326, 0.475, 17.112], [9.296, 6.989, 18.864], [7.577, 0.354, 20.786], [2.115, 5.814, 17.195], [5.942, 5.584, 17.451], [9.326, 8.092, 22.543], [0.554, 8.425, 18.481], [2.391, 1.667, 18.947], [7.578, 4.137, 22.173], [5.691, 1.696, 18.985], [9.325, 5.286, 22.602], [2.313, 5.795, 15.216], [0.577, 4.135, 22.179], [7.448, 1.329, 17.162], [5.825, 2.846, 22.544], [2.29, 6.99, 18.911], [0.577, 0.352, 20.785], [0.578, 5.601, 20.786], [2.325, 2.845, 22.55], [9.328, 6.72, 21.073], [4.068, 8.131, 20.59], [9.339, 2.002, 18.825], [4.076, 5.605, 20.785], [7.954, 9.478, 16.571], [7.854, 4.417, 17.356], [8.84, 2.366, 14.27], [8.644, 3.362, 13.44], [4.773, 2.381, 16.067], [5.733, 7.606, 12.293], [1.828, 6.522, 14.194], [5.748, 4.268, 18.92], [0.66, 1.696, 16.972], [5.125, 3.641, 16.569], [9.985, 6.957, 14.158], [3.933, 9.683, 16.766]]}, "structure_after_r2SCAN": {"cell_angstrom": [10.5, 10.5, 28.0], "elements": "O O O O Si O O Si Si Si O O Si O O O O Si Si O O O O O Si Si O Si O O O O O Si Si Si O Si Si Si Si O O O O O O Si O O O O O O O O O O Si Si Si O O Si O O Si O O O Si O O O Hf O O Hf O O O Hf O O Hf O Hf Hf O O O O Hf Hf Hf O O O Hf Hf O O O O O O O Hf Hf Hf Hf O O Hf Hf O O O O Hf O O Hf Hf O Hf O Hf O O O Hf O O O O O O Hf O O O O O B O B O B O O O B O", "tags": "0100101111100111011011101001101010000000011100100110101000010000011011102121121212222122211211122112222222111111122211111211211212121212222212111111111111", "positions_angstrom": [[6.782, 2.084, 7.633], [0.078, 7.261, 16.923], [2.41, 1.189, 8.431], [6.141, 0.869, 5.394], [1.842, 4.95, 12.226], [6.708, 7.78, 6.662], [7.545, 9.466, 13.128], [-0.07, 0.674, 11.598], [10.454, 5.145, 9.945], [5.97, 9.039, 13.105], [3.067, 3.914, 12.447], [4.824, 8.987, 5.514], [7.979, 6.825, 7.08], [5.187, 2.313, 12.122], [7.176, 6.414, 10.47], [1.423, 5.04, 10.654], [10.348, 5.186, 8.315], [2.462, 0.355, 9.819], [8.453, 7.289, 9.998], [9.706, 1.882, 8.036], [1.365, 0.732, 10.923], [5.428, 9.568, 18.122], [9.808, 6.529, 10.429], [5.014, 4.557, 7.83], [5.191, 0.949, 11.242], [10.426, 5.354, 6.7], [1.465, 5.712, 6.248], [9.853, 3.499, 12.286], [2.223, 9.31, 9.406], [2.702, 5.34, 8.526], [9.605, 3.944, 10.745], [10.083, 3.88, 6.143], [10.33, 1.982, 12.523], [9.359, 0.531, 8.87], [7.016, 2.098, 6.02], [4.957, 0.007, 6.122], [5.346, 5.989, 5.572], [6.513, 0.741, 8.49], [1.21, 9.049, 8.154], [5.143, 7.518, 6.182], [9.977, 2.309, 6.489], [8.457, 8.689, 10.787], [10.088, 9.864, 12.467], [0.471, 4.43, 12.968], [9.336, 6.486, 6.204], [7.905, 10.429, 8.509], [3.814, 0.718, 10.501], [2.366, 6.455, 7.399], [0.948, 1.643, 6.154], [5.334, 10.183, 12.175], [6.249, 1.099, 10.035], [7.331, 5.355, 7.269], [2.207, 6.346, 12.924], [8.602, 1.874, 5.68], [4.169, 3.646, 10.139], [1.222, 7.476, 7.944], [6.362, 3.542, 5.62], [3.753, 7.246, 7.045], [2.174, 0.802, 6.834], [5.752, 6.362, 11.252], [5.979, 4.816, 6.55], [10.334, 9.829, 8.429], [5.356, 10.391, 7.719], [4.13, 4.898, 9.147], [1.809, 9.721, 6.806], [4.659, 6.206, 10.025], [4.513, 3.722, 11.74], [3.577, 0.885, 6.014], [9.347, 0.885, 10.428], [5.527, 4.954, 12.065], [8.814, 8.86, 12.364], [8.545, 7.534, 8.4], [7.095, 5.804, 20.706], [2.054, 4.358, 18.308], [1.843, 6.923, 21.002], [-0.242, 4.77, 17.416], [4.999, 1.667, 15.284], [8.845, 1.671, 21.003], [1.902, 9.658, 18.668], [7.093, 8.33, 20.513], [9.088, 6.115, 14.954], [3.593, 4.339, 22.102], [3.585, 3.083, 20.519], [5.343, 8.296, 22.465], [1.843, 1.674, 21.004], [6.954, 7.078, 16.866], [5.345, 6.922, 20.997], [3.592, 9.588, 22.1], [1.846, 5.489, 22.532], [9.012, 7.402, 12.996], [0.509, 7.363, 14.173], [0.09, 8.329, 20.516], [7.176, 8.554, 18.313], [1.84, 0.507, 17.192], [3.686, 3.161, 18.429], [5.346, 5.488, 22.526], [0.091, 3.08, 20.521], [3.114, 2.144, 16.641], [5.57, 10.428, 16.194], [5.344, 1.672, 21.002], [8.844, 3.044, 22.474], [1.841, 8.296, 22.472], [5.343, 0.236, 22.529], [1.844, 0.238, 22.53], [3.593, 0.557, 20.71], [7.093, 3.08, 20.518], [8.626, 1.584, 14.997], [8.796, 6.078, 16.898], [6.891, 2.982, 18.389], [0.274, 3.142, 18.393], [3.643, 8.477, 18.305], [5.433, 9.192, 14.608], [0.14, 9.936, 16.808], [0.093, 9.585, 22.101], [7.094, 9.584, 22.099], [8.844, 0.234, 22.53], [3.656, 6.777, 17.092], [8.852, 9.815, 18.667], [5.405, 7.171, 18.894], [8.863, 0.65, 17.074], [8.82, 7.168, 18.782], [7.094, 0.555, 20.712], [1.629, 5.975, 17.179], [5.468, 5.767, 17.369], [8.843, 8.293, 22.468], [0.083, 8.609, 18.406], [1.918, 1.841, 18.868], [7.095, 4.338, 22.098], [5.208, 1.876, 18.898], [8.843, 5.487, 22.528], [1.956, 5.792, 15.23], [0.094, 4.336, 22.105], [6.979, 1.512, 17.072], [5.342, 3.047, 22.47], [1.804, 7.188, 18.85], [0.094, 0.553, 20.711], [0.096, 5.802, 20.712], [1.842, 3.047, 22.475], [8.846, 6.921, 20.999], [3.585, 8.332, 20.516], [8.857, 2.187, 18.752], [3.593, 5.806, 20.711], [7.508, 9.654, 16.527], [7.384, 4.597, 17.294], [8.537, 2.493, 14.173], [8.506, 3.457, 13.292], [4.294, 2.556, 15.988], [5.683, 7.61, 12.302], [1.581, 6.514, 14.165], [5.265, 4.456, 18.836], [0.187, 1.889, 16.9], [4.67, 3.809, 16.489], [9.708, 6.939, 14.083], [3.483, 9.87, 16.674]]}, "run_times": ["melt and quench of 2 cells with the learned potential PET-MAD, 64 runs (154 atoms): 2,157 to 5,452 s each on 4 vCPUs (AMD EPYC, Intel Xeon).", "r²SCAN relaxation, 128 runs (154 atoms): 102 to 802 s each on 16 vCPUs (AMD EPYC, Intel Xeon).", "HSE06 single point, 4 runs (154 atoms): 323 to 417 s each on 16 vCPUs (AMD EPYC)."]}